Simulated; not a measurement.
{"formula": "Ni4IrPt3", "space_group": "C2/m", "property": "Mössbauer parameters", "of": {"nucleus": "193Ir"}, "method": {"name": "r²SCAN", "program": "dft", "known_error": "These runs use the DFT code's usual PAW data, as the ground state did."}, "notes": ["The hyperfine field rests on the calculated magnetic order, leaves out its orbital and dipolar parts, which can be as large, and isn't given as a value. It has hardly been tested at this nucleus, and may be several times off.", "Spin–orbit coupling is left out, which can move the gradients at and beside Ir and Pt. In our tests it moved some heavy elements' by next to nothing, and Bi's in Bi₂Se₃ by over half.", "The gradients are those of the magnetic state, whose order, uneven filling of the orbitals or slight distortion can give a site a gradient or an asymmetry that the structure's symmetry forbids.", "The remaining notes are on the crystal's structure and ground state.", "The magnetic orders were compared without spin–orbit coupling, which is strong on Ir, and can change which is lowest.", "r²SCAN can give a metal moments that are too large, or that the real one lacks, and can choose the wrong order."], "values": {"sites": {"Ir": {"isomer_shift_mm_per_s": 0.18, "quadrupole_splitting_mm_per_s": 0.93, "Vzz_1e21_V_per_m2": 6.02, "asymmetry": 0.16, "Vzz_axis": "at 45° to its shortest bond (to Ni)", "contact_hyperfine_field_T": null}}}, "structure": {"cell": {"a": 8.112, "b": 3.809, "c": 7.627, "beta": 118.05}, "sites": [["Ni", "4i", 0.2506, 0, 0.8779], ["Ni", "4i", 0.25, 0, 0.3723], ["Ir", "2a", 0, 0, 0], ["Pt", "2c", 0, 0, 0.5], ["Pt", "4i", 0.4984, 0, 0.7523]], "relaxed_in": "r²SCAN", "starting_structure": "a calculated one from the Alexandria database"}, "ground_state": {"method": "r²SCAN", "program": "dft", "energy_above_hull_meV_per_atom": 33, "magnetic_order": "ferromagnetic"}, "notes_on_the_results": {"notes": ["The parameters are for atoms at rest. Velocities are for the γ ray of 73 keV. The splitting has the sign of eQVzz, for the ground level's tabulated quadrupole moment Q of +751 mb (Stone, IAEA, INDC(NDS)-0833, 2021).", "At Ir the calculation gives a contact hyperfine field of −62.0 T, counted as positive along the crystal's net spin moment.", "By Löwdin's projections in the DFT code, Ir's d orbitals hold 8.04 electrons, and dxy + dx²−y² − (dxz + dyz)/2 − dz² is −0.11, with z along the axis of Vzz. These counts move charge from anions to cations, so they compare only between sites with like neighbours, and to about 0.03 electron. A positive imbalance makes Vzz more positive, but uneven p orbitals, which aren't counted, often outweigh it.", "The isomer shift is against Ir metal, from the density at the nucleus by a straight line that is fitted to the measured shifts of 7 sites. So few sites make the known error itself unsure, and five of them are complex ions, which we calculated in salts of our own choice."]}, "run_times": {"this_property": ["r²SCAN single point with electric field gradients (8 atoms, 3,888 k-points, spin-polarised): 1.9 min on 16 vCPUs (Intel Xeon).", "r²SCAN single point with electric field gradients on a coarser k-mesh as a check (8 atoms, 1,944 k-points, spin-polarised): 4.4 min on 16 vCPUs (Intel Xeon).", "r²SCAN single point (8 atoms, 882 k-points, spin-polarised): 88 s on 16 vCPUs (AMD EPYC).", "Together these used 2.1 vCPU-hours."]}}